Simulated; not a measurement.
{"series": "β-Hydride elimination from NiPr2 in MH2(NiPr2), in the gas", "what_changes": "the central atom, M", "about": "These values are gathered from the members' own records, and the series may have further members that aren't given here. A pair of members is compared in the methods that have both. The methods disagree on it if two put it in opposite orders, each by more than any stated margin, and it's otherwise too close to tell if one is within that margin. Signs are counted likewise. A percentage is null where the mean size is within the margin. Agreement between methods doesn't show that they're right.", "quantities": [{"quantity": "the reaction's enthalpy at 298 K, in kJ/mol", "methods_and_checks": ["Single points, in Gaussian bases, on PBE0-D3(BJ) structures, with shared vibrational and spin–orbit terms. CCSD(T) is in a triple-zeta basis, with MP2's correction to quadruple zeta. A member may never have been made. The check that follows covers only the members that are marked as within it. On 16 measured enthalpies of reductive elimination (of H2, CH4, SiH4 or a halogen, mostly from groups 13 and 14), ωB97M-V is off by a mean of 11 kJ/mol (3.7%), and passes the marks that were set beforehand."], "members": [{"member": "BH2(NiPr2)", "ωB97M-V": 230.6, "PBE0-D3(BJ)": 238.3, "r²SCAN-D4": 229.2, "ωB97M(2)": 230.9, "CCSD(T)": 227.3}, {"member": "AlH2(NiPr2)", "ωB97M-V": 160.6, "PBE0-D3(BJ)": 164.9, "r²SCAN-D4": 160.4, "ωB97M(2)": 160.0, "CCSD(T)": 160.4}, {"member": "GaH2(NiPr2)", "ωB97M-V": 115.5, "PBE0-D3(BJ)": 122.0, "r²SCAN-D4": 117.5, "ωB97M(2)": 121.8, "CCSD(T)": 124.4}, {"member": "InH2(NiPr2)", "ωB97M-V": 82.9, "PBE0-D3(BJ)": 88.8, "r²SCAN-D4": 84.6, "ωB97M(2)": 90.1, "CCSD(T)": 91.9}, {"member": "PH2(NiPr2)", "ωB97M-V": 49.3, "PBE0-D3(BJ)": 55.0, "r²SCAN-D4": 41.1, "ωB97M(2)": 48.1, "CCSD(T)": 44.8}, {"member": "AsH2(NiPr2)", "note": "ωB97M-V's barrier is 26 kJ/mol above CCSD(T)'s 255 (both electronic), so the main value is unsure.", "ωB97M-V": 28.0, "PBE0-D3(BJ)": 33.0, "r²SCAN-D4": 20.7, "ωB97M(2)": 30.2, "CCSD(T)": 27.0}, {"member": "SbH2(NiPr2)", "ωB97M-V": 41.8, "PBE0-D3(BJ)": 46.3, "r²SCAN-D4": 36.0, "ωB97M(2)": 44.6, "CCSD(T)": 43.1}, {"member": "BiH2(NiPr2)", "ωB97M-V": 31.7, "PBE0-D3(BJ)": 37.0, "r²SCAN-D4": 29.1, "ωB97M(2)": 37.0, "CCSD(T)": 35.9}], "agreement": {"margin": 4.0, "all methods": {"on_each_member's_sign": {"agree": 8, "disagree": 0}, "on_each_pair's_order": {"agree": 26, "disagree": 0, "too_close_to_tell": 2}}, "PBE0-D3(BJ) against ωB97M-V": {"on_each_member's_sign": {"agree": 8, "disagree": 0}, "on_each_pair's_order": {"agree": 27, "disagree": 0, "too_close_to_tell": 1}, "mean_difference": 5.61, "mean_absolute_difference_as_percent_of_the_mean_size": 6.1, "mean_absolute_difference_in_changes_between_members_as_percent_of_their_mean_size": 1.6}, "r²SCAN-D4 against ωB97M-V": {"on_each_member's_sign": {"agree": 8, "disagree": 0}, "on_each_pair's_order": {"agree": 27, "disagree": 0, "too_close_to_tell": 1}, "mean_difference": -2.72, "mean_absolute_difference_as_percent_of_the_mean_size": 3.9, "mean_absolute_difference_in_changes_between_members_as_percent_of_their_mean_size": 5.8}, "ωB97M(2) against ωB97M-V": {"on_each_member's_sign": {"agree": 8, "disagree": 0}, "on_each_pair's_order": {"agree": 26, "disagree": 0, "too_close_to_tell": 2}, "mean_difference": 2.79, "mean_absolute_difference_as_percent_of_the_mean_size": 3.5, "mean_absolute_difference_in_changes_between_members_as_percent_of_their_mean_size": 4.7}, "CCSD(T) against ωB97M-V": {"on_each_member's_sign": {"agree": 8, "disagree": 0}, "on_each_pair's_order": {"agree": 26, "disagree": 0, "too_close_to_tell": 2}, "mean_difference": 1.8, "mean_absolute_difference_as_percent_of_the_mean_size": 4.4, "mean_absolute_difference_in_changes_between_members_as_percent_of_their_mean_size": 7.4}}}, {"quantity": "the saddle point's enthalpy over the separate reactants at 298 K, in kJ/mol", "methods_and_checks": ["Single points, in Gaussian bases, on PBE0-D3(BJ) structures, with shared vibrational and spin–orbit terms. CCSD(T) is in a triple-zeta basis, with MP2's correction to quadruple zeta. A member may never have been made. The check that follows covers only the members that are marked as within it. A check on 9 measured activation energies (of β-hydride elimination from alkyls of B, Al and Ga, and of the decay of SiH4, Si2H6 and GeH4) missed its marks, as only 5 gave a saddle in PBE0. With ωB97M-V added for such saddles, 9 of the same cases give one, and ωB97M-V is off by a mean of 10 kJ/mol (6.3%), and most on Si2H6, whose saddle lies under its products. Its changes between like molecules are 83% off, and too few are clear for a verdict."], "members": [{"member": "BH2(NiPr2)", "note": "In enthalpy the saddle lies below the separate products, so parting those takes more than this barrier.", "ωB97M-V": 186.4, "PBE0-D3(BJ)": 181.3, "r²SCAN-D4": 172.4, "ωB97M(2)": 190.3, "CCSD(T)": 193.3}, {"member": "AlH2(NiPr2)", "note": "In enthalpy the saddle lies below the separate products, so parting those takes more than this barrier.", "ωB97M-V": 125.3, "PBE0-D3(BJ)": 116.4, "r²SCAN-D4": 105.5, "ωB97M(2)": 129.3, "CCSD(T)": 130.4}, {"member": "GaH2(NiPr2)", "ωB97M-V": 132.4, "PBE0-D3(BJ)": 126.7, "r²SCAN-D4": 114.9, "ωB97M(2)": 134.6, "CCSD(T)": 134.6}, {"member": "InH2(NiPr2)", "ωB97M-V": 120.2, "PBE0-D3(BJ)": 115.9, "r²SCAN-D4": 104.1, "ωB97M(2)": 122.0, "CCSD(T)": 122.3}, {"member": "AsH2(NiPr2)", "note": "ωB97M-V's barrier is 26 kJ/mol above CCSD(T)'s 255 (both electronic), so the main value is unsure.", "ωB97M-V": 262.6, "PBE0-D3(BJ)": 236.7, "r²SCAN-D4": 213.7, "ωB97M(2)": 255.5, "CCSD(T)": 236.6}, {"member": "SbH2(NiPr2)", "ωB97M-V": 257.8, "PBE0-D3(BJ)": 246.4, "r²SCAN-D4": 235.0, "ωB97M(2)": 262.0, "CCSD(T)": 259.8}, {"member": "BiH2(NiPr2)", "ωB97M-V": 233.4, "PBE0-D3(BJ)": 222.7, "r²SCAN-D4": 210.5, "ωB97M(2)": 237.2, "CCSD(T)": 235.8}], "agreement": {"margin": 4.0, "all methods": {"on_each_member's_sign": {"agree": 7, "disagree": 0}, "on_each_pair's_order": {"agree": 18, "disagree": 1, "too_close_to_tell": 2}}, "PBE0-D3(BJ) against ωB97M-V": {"on_each_member's_sign": {"agree": 7, "disagree": 0}, "on_each_pair's_order": {"agree": 19, "disagree": 1, "too_close_to_tell": 1}, "mean_difference": -10.3, "mean_absolute_difference_as_percent_of_the_mean_size": 5.5, "mean_absolute_difference_in_changes_between_members_as_percent_of_their_mean_size": 10.4}, "r²SCAN-D4 against ωB97M-V": {"on_each_member's_sign": {"agree": 7, "disagree": 0}, "on_each_pair's_order": {"agree": 18, "disagree": 1, "too_close_to_tell": 2}, "mean_difference": -23.1, "mean_absolute_difference_as_percent_of_the_mean_size": 12.3, "mean_absolute_difference_in_changes_between_members_as_percent_of_their_mean_size": 15.6}, "ωB97M(2) against ωB97M-V": {"on_each_member's_sign": {"agree": 7, "disagree": 0}, "on_each_pair's_order": {"agree": 20, "disagree": 1}, "mean_difference": 1.83, "mean_absolute_difference_as_percent_of_the_mean_size": 2.0, "mean_absolute_difference_in_changes_between_members_as_percent_of_their_mean_size": 5.0}, "CCSD(T) against ωB97M-V": {"on_each_member's_sign": {"agree": 7, "disagree": 0}, "on_each_pair's_order": {"agree": 19, "disagree": 1, "too_close_to_tell": 1}, "mean_difference": -0.757, "mean_absolute_difference_as_percent_of_the_mean_size": 3.5, "mean_absolute_difference_in_changes_between_members_as_percent_of_their_mean_size": 13.3}}}]}